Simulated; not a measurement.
{"formula": "LuRh2", "space_group": "Fd-3m", "property": "relaxed structure and ground state", "method": {"name": "PBE", "program": "VASP 6.6.1", "in_general": "The crystal is relaxed with density functional theory in VASP, a plane-wave PAW code, using PBE, a GGA functional, with spin. DFT starts from a learned potential's guess (PET-MAD or PET-OMat) where that lies near the starting structure, and from the starting structure too where the guess goes far. A few collinear magnetic orders are tried wherever a moment survives, and the relaxation keeps the starting symmetry unless such an order lowers it. All this is at 0 K, for perfectly ordered crystals, without zero-point energy, spin–orbit coupling, a Hubbard U or long-range dispersion forces. VASP gives the energies, forces and stresses, and our own optimiser moves the atoms and the cell, with the stress corrected for the finite cutoff."}, "values": {"volume_Å3_per_atom": 17.42, "density_g_per_cm3": 12.1, "formation_energy_eV_per_atom": -0.726, "band_gap_eV": 0.0, "magnetic_order": "none"}, "structure": {"origin_choice": 2, "cell": {"a": 7.478}, "sites": [["Lu", "8a", 0.125, 0.125, 0.125], ["Rh", "16d", 0.5, 0.5, 0.5]], "relaxed_in": "PBE", "starting_structure": "a measured one from the Crystallography Open Database", "before_relaxation": {"space_group": "Fd-3m", "origin_choice": 2, "cell": {"a": 7.416}, "sites": [["Lu", "8a", 0.125, 0.125, 0.125], ["Rh", "16d", 0.5, 0.5, 0.5]]}}, "measured": ["Measured at an unlisted temperature: a = 7.416 Å (Transactions of the Metallurgical Society of AIME 236, 1509, 1966; COD 1537888). The relaxed volume is 2.5% larger."], "notes_on_the_results": {"notes": ["Relaxed LuRh₂: space group Fd-3m, 6 atoms in the primitive cell, 17.42 Å³ per atom, 12.10 g/cm³", "Neighbours: Lu has 12 Rh at 3.10 Å and 4 Lu at 3.24 Å. Rh has 6 Rh at 2.64 Å and 6 Lu at 3.10 Å [icosahedron].", "Formation energy: −0.726 eV per atom, from hcp Lu (space group P6_3/mmc) and fcc Rh (space group Fm-3m).", "Magnetism: no moments. No lower state came from starting with parallel spins.", "Band gap (PBE): none, so it is a metal. The density of states at the Fermi level, averaged over about 0.1 eV, is 0.56 per eV per atom."]}, "run_times": {"this_calculation": ["VASP, PBE single point, 4 runs (6 atoms): from 19 s (4×4×4 k-mesh, spin-polarised, light settings) to 40 s (6×6×6 k-mesh, spin-polarised, light settings) on 16 vCPUs, summing to 2.0 min.", "The learned potential PET-OMat, finite-difference Hessian to precondition DFT's relaxation (6 atoms): 13 s on 4 vCPUs (Intel Xeon).", "VASP, PBE relaxation (6 atoms, 6×6×6 k-mesh, 2 steps): 51 s on 16 vCPUs (Intel Xeon).", "VASP, PBE single point with band energies (6 atoms, 432 k-points, bands at 45 k-points): 41 s on 16 vCPUs (Intel Xeon).", "Together these used 57 vCPU-minutes."]}}